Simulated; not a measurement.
{"formula": "ZrMoZn4", "space_group": "F-43m", "property": "relaxed structure and formation energy", "method": {"name": "r²SCAN", "program": "dft", "known_error": "On alloys and other crystals with few anions or none in our tests, it missed measured formation enthalpies by 0.05 eV per atom and volumes by 1.5% on average. Its competing phases and elements may have used any of our builds. Put on one zero, their energies agreed within 0.13 meV per atom in nine of ten, but about one magnetic run in fifty ended in another state."}, "notes": ["A learned potential took the relaxation's first steps, and DFT finished it. No distortion of lower symmetry was looked for, except any that an order of spins or orbitals brings, so the crystal may be unstable against one.", "The hull is built from a list of measured and predicted phases of these elements, in the same method. Most of those were relaxed by a learned potential and then loosely by DFT, which in a few left the potential's cell as it was.", "In our tests the cohesive energies of 22 transition metals missed by 0.4 eV per atom on average, and a compound carries its elements' errors in proportion.", "The states at the Fermi level are averaged over about 0.1 eV.", "The formation energy is relative to ω-Zr (lower in r²SCAN than its usual form), bcc Mo and hcp Zn.", "Our list of phases has no other structure of this formula, so none was compared."], "values": {"formation_energy_eV_per_atom": -0.231, "energy_above_hull_meV_per_atom": 6, "cohesive_energy_eV_per_atom": 3.1, "band_gap_eV": 0.0, "states_at_fermi_level_per_eV_per_atom": 0.38, "unenhanced_sommerfeld_coefficient_mJ_per_K2_per_mol_of_atoms": 0.89, "density_g_per_cm3": 8.31, "volume_Å3_per_atom": 14.93, "magnetic_order": "none", "dimensions_of_bonding": 3, "is_polar": false, "nearest_neighbours_Å": {"Zn–Zn": 2.5, "Mo–Zn": 2.94, "Zr–Zn": 2.95}, "neighbours": {"Zr": "12 Zn at 2.95 Å and 4 Mo at 3.08 Å", "Mo": "12 Zn at 2.94 Å and 4 Zr at 3.08 Å", "Zn": "6 Zn (3 at 2.50 and 3 at 2.53 Å), 3 Mo at 2.94 Å and 3 Zr at 2.95 Å [icosahedron]"}, "lowest_mixture_of_other_formulas": [{"formula": "ZrZn4", "space_group": "Fm-3m", "share_of_atoms": 0.833, "formation_energy_eV_per_atom": -0.284, "structure_is_by_analogy": true}, {"formula": "Mo", "share_of_atoms": 0.167}], "energy_above_that_mixture_meV_per_atom": 6}, "structure": {"cell": {"a": 7.103}, "sites": [["Zr", "4a", 0, 0, 0], ["Mo", "4c", 0.25, 0.25, 0.25], ["Zn", "16e", 0.6242, 0.6242, 0.6242]], "relaxed_in": "r²SCAN", "before_relaxation": {"source": "a calculated one from the Alexandria database", "space_group": "F-43m", "cell": {"a": 7.17}, "sites": [["Zr", "4a", 0, 0, 0], ["Mo", "4c", 0.25, 0.25, 0.25], ["Zn", "16e", 0.6243, 0.6243, 0.6243]]}}, "notes_on_the_results": {"notes": ["No lower state came from starting with parallel or opposed spins."]}, "run_times": {"relaxation_and_ground_state": ["The learned potential PET-MAD, first guess at the structure, which DFT may not use (6 atoms): 14 s on 4 vCPUs (AMD EPYC).", "r²SCAN single point, 10 runs: from 5 s (6 atoms, 432 k-points, light settings) to 28 s (12 atoms, 256 k-points, spin-polarised, light settings) on 4 vCPUs (AMD EPYC), summing to 1.7 min.", "r²SCAN relaxation (6 atoms, 432 k-points, 5 steps): 10 s on 4 vCPUs (AMD EPYC).", "r²SCAN single point with band energies (6 atoms, 8×8×8 k-mesh, bands at 96 k-points): 13 s on 4 vCPUs (AMD EPYC).", "Together these used 9.4 vCPU-minutes."]}}